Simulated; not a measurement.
{"formula": "HfFe4Al8", "space_group": "I4/mmm", "property": "plasma frequency and Fermi velocity", "method": {"name": "r²SCAN", "program": "The DFT code and BoltzTraP2 26.3.1", "known_error": "In our tests on 28 metals, its plasma frequencies missed the measured ones by 13% in the median and were mostly too high, most of all in the magnets Fe and FeSn, at 1.7 and 2.6 times the measured."}, "notes": ["BoltzTraP2 interpolated the bands from 714 irreducible k-points. The sums over the Fermi surface are at 300 K, without spin–orbit coupling. The plasma frequency is Drude's, unscreened. All electrons are taken to have one mean free path λ, which isn't calculated. Correlations that make electrons heavier are left out.", "These are the figures of the magnetic order that is given, and can change much with that order.", "The remaining notes are on the crystal's structure and ground state.", "r²SCAN can give a metal moments that are too large, or that the real one lacks, and can choose the wrong order."], "values": {"plasma_frequency_eV": 3.62, "rms_fermi_velocity_1e5_m_per_s": 4.17, "resistivity_times_mean_free_path_1e-16_ohm_m2": 17.8, "lowest_plasma_frequency_eV": 2.94, "highest_plasma_frequency_eV": 3.92, "resistivity_times_mean_free_path_along_best_axis_1e-16_ohm_m2": 15.3, "resistivity_times_mean_free_path_along_worst_axis_1e-16_ohm_m2": 26.4, "spin_polarisation_of_current_percent": 29}, "structure": {"cell": {"a": 8.576, "c": 4.941}, "sites": [["Hf", "2a", 0, 0, 0], ["Fe", "8f", 0.25, 0.25, 0.25], ["Al", "8i", 0.3382, 0, 0], ["Al", "8j", 0.2846, 0.5, 0]], "relaxed_in": "r²SCAN", "starting_structure": "a calculated one from the Materials Project"}, "ground_state": {"method": "r²SCAN", "program": "dft", "energy_above_hull_meV_per_atom": 0, "magnetic_order": "ferromagnetic"}, "notes_on_the_results": {"notes": ["The plasma frequency is 3.92 eV in the ab plane and 2.94 along c, with a root mean square of 3.62.", "The resistivity times λ is 15.3 × 10⁻¹⁶ Ω m² in the ab plane and 26.4 along c, with a harmonic mean of 17.8.", "The mean plasma frequency is 2.91 eV for the majority spin and 2.16 eV for the minority spin, which add in squares. In these sums the two spins have 0.17 and 0.23 states per eV and atom, with root-mean-square velocities of 5.09 and 3.30 × 10⁵ m/s. With one relaxation time, the current's spin polarisation is 29%, in favour of the majority spin."]}, "run_times": {"this_property": ["r²SCAN single point with band energies, 8 runs (13 atoms, 640 k-points, spin-polarised): from 16 s (bands at 120 k-points) to 54 s (bands at 320 k-points) on 16 vCPUs (AMD EPYC), summing to 3.9 min.", "BoltzTraP2, band interpolation and Boltzmann transport, 4 runs (13 atoms, 12 bands): from 7 s (51 irreducible k-points) to 9 s (714 irreducible k-points) on 4 vCPUs (AMD EPYC), summing to 31 s.", "Together these used 64 vCPU-minutes."]}}